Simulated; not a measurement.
{"formula": "MgGa2GeN4", "space_group": "I-42m", "property": "point defect", "of": {"defect": "Ce on Mg's site"}, "method": {"name": "HSE06 supercell at one k-point, with the atoms held where r²SCAN left them after a search in PBEsol, and corrected for its size", "program": "VASP 6.6.1, with our DFT code for the band gap and the permittivities, and pydefect 0.10.1 for the correction", "known_error": "Levels of a 4f shell weren't checked against measurement, but in r²SCAN Eu's lay 1.1 and 2.9 eV nearer the valence band, in two crystals, than an empirical model of spectra puts them."}, "notes": ["Charges from +2 to −2 were calculated, in a supercell of 80 atoms whose images lie 9.9 Å apart. There, at one mean-value k-point, away from Γ, VASP relaxed 18 defect structures with PBEsol, and then, with r²SCAN, the best at each charge that the defect held. A relaxation stops, often at its first step in the second functional, once it is predicted to gain under 4 meV more in the first or 8 meV in the second, and that gain is counted. One that runs out of steps may have up to 50 meV left. The size correction (after Kumagai and Oba) uses a static permittivity of 9.1 to 9.7 by axis.", "VASP then ran HSE06 on five of the defect's structures and on the perfect cell, with the atoms held. Those are the states that were stable in r²SCAN or might become so, with any other spin that lay lowest in PBEsol but that neither of the two could hold, and the hybrid hasn't tested any other charge. The valence-band top is the perfect cell's highest level, moved by r²SCAN's step from its k-point to the true top, and the gap of 3.4 eV is HSE06's by our DFT code.", "Where Ce has a partly filled d or f shell, its levels are less sure, since its structures and spins come from semilocal functionals, and a hybrid too can misplace such a shell. Spin–orbit coupling is left out, though it is strong in the f shell of Ce.", "Only the nearest neighbours are listed, so longer bonds may be left out.", "The remaining notes are on the crystal's structure and ground state.", "The gap in r²SCAN is typically 20 to 30% too narrow, by our tests."], "caution": "Some of these results are doubtful; see the notes after them.", "structure": {"cell": {"a": 4.574, "c": 8.815}, "sites": [["Mg", "2a", 0, 0, 0], ["Ga", "4d", 0, 0.5, 0.25], ["Ge", "2b", 0, 0, 0.5], ["N", "8i", 0.2319, 0.2319, 0.3742]], "relaxed_in": "r²SCAN", "starting_structure": "a calculated one from the Alexandria database"}, "values": {"host_band_gap_eV": 3.43, "stable_charges": [2, 1, 0], "further_charges_may_be_stable": true, "transition_levels": [{"charges": "+2/+1", "above_valence_band_eV": 1.25, "below_conduction_band_eV": 2.18}, {"charges": "+1/0", "above_valence_band_eV": null, "below_conduction_band_eV": null}]}, "ground_state": {"method": "r²SCAN", "program": "our DFT code", "energy_above_hull_meV_per_atom": 24, "magnetic_order": "none"}, "notes_on_the_results": {"notes": ["As the Fermi level rises through the gap, the defect's charge goes from +2 to +1, then 0. (+2/+1) lies 1.25 eV above the valence-band top and 2.18 eV below the conduction-band bottom. (+1/0) isn't settled: at a charge of 0, a further electron may well be held like the one before it, but this method can't show by how much. It isn't known whether the defect can turn negative.", "Counting from the valence-band top, the study from r²SCAN's energies, in the same gap, has (+2/+1) at 1.62 eV; (+1/0) not settled.", "At a charge of +2, it has 4 N at 2.20 Å, where Mg had 4 N at 2.06 Å. At a charge of +1, with one unpaired electron and 92% of the atoms' spin on one Ce, it has 4 N at 2.28 Å, where Mg had 4 N at 2.06 Å.", "In HSE06 some of the charge is in a band at a charge of −2, so that state is left out.", "These further numbers aren't settled. By HSE06's own states, at +2, +1, 0 and −2, (+1/0) lies 0.42 eV inside the conduction band. The energy of so spread an electron depends on the cell. At its one k-point, the perfect crystal's lowest empty level lies 0.91 eV above the conduction-band bottom, and the electron gains up to 0.14 eV by exchange with itself.", "HSE06 often makes so wide a gap too narrow, by a few tenths of an eV or, in the widest, by over 2 eV, so levels may lie further from one edge or both than is given, and one just inside the true gap may be missed."]}, "run_times": {"this_property": ["Our DFT code, r²SCAN single point (8 atoms, 5×5×5 k-mesh): 6 s on 4 vCPUs (AMD EPYC).", "Our DFT code, HSE06 single point with band energies (8 atoms, 5×5×5 k-mesh, bands at 1 k-point): 22 s on 16 vCPUs (AMD EPYC).", "Our DFT code, r²SCAN single point with band energies (8 atoms, 245 k-points, bands at 4 k-points): 7 s on 4 vCPUs (AMD EPYC).", "Our DFT code, r²SCAN DFPT Γ-point phonons, permittivity and Born charges with their ground state (8 atoms, 147 k-points, further k-points of its own for the field's response): 18 s on 16 vCPUs (AMD EPYC).", "pydefect, finite-size charge corrections, 22 runs: 2 to 3 s each on 4 vCPUs (AMD EPYC), summing to 61 s.", "Its runs, timed or not, include those on the perfect crystal, and the semilocal search for the defect's structures."]}}